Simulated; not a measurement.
{"formula": "Ba3Pd4Zn2In2", "space_group": "P-3m1", "property": "relaxed structure and formation energy", "method": {"name": "r²SCAN", "program": "dft", "known_error": "On alloys and other crystals with few anions or none in our tests, it missed measured formation enthalpies by 0.05 eV per atom and volumes by 1.5% on average. Its competing phases and elements may have used any of our builds. Put on one zero, their energies agreed within 0.13 meV per atom in nine of ten, but about one magnetic run in fifty ended in another state."}, "notes": ["A learned potential took the relaxation's first steps, and DFT finished it. No distortion of lower symmetry was looked for, except any that an order of spins or orbitals brings, so the crystal may be unstable against one.", "The hull is built from a list of measured and predicted phases of these elements, in the same method. Most of those were relaxed by a learned potential and then loosely by DFT, which in a few left the potential's cell as it was.", "In our tests the cohesive energies of 22 transition metals missed by 0.4 eV per atom on average, and a compound carries its elements' errors in proportion.", "The states at the Fermi level are averaged over about 0.1 eV.", "A label such as Ba1 counts that element's sites, in the structure's order.", "Our list of phases has no other structure of this formula, so none was compared."], "structure": {"cell": {"a": 4.529, "c": 16.588}, "sites": [["Ba", "1a", 0, 0, 0], ["Ba", "2c", 0, 0, 0.2752], ["Pd", "2d", "1/3", "2/3", 0.135], ["Pd", "2d", "1/3", "2/3", 0.6024], ["Zn", "2d", "1/3", "2/3", 0.8624], ["In", "2d", "1/3", "2/3", 0.4388]], "relaxed_in": "r²SCAN", "before_relaxation": {"source": "a calculated one from the Alexandria database", "space_group": "P-3m1", "cell": {"a": 4.589, "c": 16.588}, "sites": [["Ba", "1a", 0, 0, 0], ["Ba", "2c", 0, 0, 0.275], ["Pd", "2d", "1/3", "2/3", 0.1347], ["Pd", "2d", "1/3", "2/3", 0.6034], ["Zn", "2d", "1/3", "2/3", 0.8627], ["In", "2d", "1/3", "2/3", 0.4375]]}}, "values": {"formation_energy_eV_per_atom": -0.533, "energy_above_hull_meV_per_atom": 118, "cohesive_energy_eV_per_atom": 3.28, "band_gap_eV": 0.0, "states_at_fermi_level_per_eV_per_atom": 0.36, "unenhanced_sommerfeld_coefficient_mJ_per_K2_per_mol_of_atoms": 0.86, "density_g_per_cm3": 6.75, "volume_Å3_per_atom": 26.79, "magnetic_order": "none", "dimensions_of_bonding": 3, "is_polar": false, "nearest_neighbours_Å": {"Pd–Zn": 2.62, "Pd–In": 2.7, "Ba–Pd": 3.31}, "neighbours": {"Ba1": "6 Pd at 3.44 Å and 6 Zn at 3.47 Å", "Ba2": "6 Pd (3 at 3.31 and 3 at 3.50 Å), 3 Zn at 3.47 Å and 3 In at 3.77 Å", "Pd1": "3 Zn at 2.62 Å and 6 Ba (3 at 3.44 and 3 at 3.50 Å)", "Pd2": "4 In (3 at 2.70 and 1 at 2.71 Å) and 3 Ba at 3.31 Å", "Zn": "3 Pd at 2.62 Å and 6 Ba at 3.47 Å", "In": "4 Pd (3 at 2.70 and 1 at 2.71 Å), 3 In at 3.31 Å and 3 Ba at 3.77 Å"}, "lowest_mixture_of_other_formulas": [{"formula": "BaPd3Zn2", "space_group": "P6/mmm", "share_of_atoms": 0.545, "formation_energy_eV_per_atom": -0.656, "structure_is_from": "Alexandria"}, {"formula": "BaPdIn", "space_group": "C2/m", "share_of_atoms": 0.273, "formation_energy_eV_per_atom": -0.687, "structure_is_from": "Alexandria"}, {"formula": "BaIn", "space_group": "Cmcm", "share_of_atoms": 0.182, "formation_energy_eV_per_atom": -0.579, "structure_is_from": "the Materials Project"}], "energy_above_that_mixture_meV_per_atom": 118}, "notes_on_the_results": {"notes": ["The formation energy is relative to bcc Ba, fcc Pd (ferromagnetic in r²SCAN, unlike the real metal; the moments lower that metal by about 10 meV per Pd atom), hcp Zn and tetragonal In.", "No lower state came from starting with parallel spins."]}, "run_times": {"relaxation_and_ground_state": ["The learned potential PET-MAD, first guess at the structure, which DFT may not use (11 atoms): 12 s on 4 vCPUs (Intel Xeon).", "r²SCAN single point, 5 runs (11 atoms): from 11 s (144 k-points, spin-polarised, light settings) to 31 s (363 k-points) on 4 vCPUs, summing to 1.8 min.", "r²SCAN relaxation (11 atoms, 192 k-points, 4 steps): 8 s on 16 vCPUs (AMD EPYC).", "r²SCAN single point with band energies (11 atoms, 225 k-points, bands at 111 k-points): 16 s on 16 vCPUs (AMD EPYC).", "Together these used 14 vCPU-minutes."]}}